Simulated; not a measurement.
{"formula": "La3SiO2N3", "space_group": "Fmm2", "property": "effective masses", "method": {"name": "r²SCAN without spin–orbit coupling or phonons, as the bare bands' conductivity masses, averaged over each edge's carriers at 300 K", "program": "The DFT code and BoltzTraP2 26.3.1", "known_error": "In our tests against HSE06 with spin–orbit coupling, r²SCAN's mean masses were 8% off for the electrons of 12 semiconductors and 13% off for the holes of nine, which were mostly too light."}, "notes": ["A carrier's mass is the harmonic mean over directions.", "The distance to the next band is the least at one k-point, among the states within 0.1 eV of the edge.", "Coordinates of k are in the reciprocal axes of the conventional cell.", "The remaining notes are on the crystal's structure and ground state.", "The gap in r²SCAN is typically 20 to 30% too narrow, by our tests."], "structure": {"cell": {"a": 9.701, "b": 11.125, "c": 9.554}, "sites": [["La", "4a", 0, 0, 0], ["La", "4a", 0, 0, 0.3452], ["La", "8b", 0.25, 0.25, 0.417], ["La", "8d", 0.1783, 0, 0.6773], ["Si", "8c", 0, 0.2477, 0.1804], ["O", "8c", 0, 0.1543, 0.5406], ["O", "8d", 0.2424, 0, 0.4273], ["N", "8c", 0, 0.1511, 0.8174], ["N", "16e", 0.1403, 0.1514, 0.1787]], "relaxed_in": "r²SCAN", "starting_structure": "a calculated one from the Materials Project"}, "values": {"electron_mass_mₑ": 1.3, "electron_masses_by_direction_mₑ": {"along b": 0.81, "along a": 1.5, "along c": 2.3}, "electron_density_of_states_mass_mₑ": 2.0, "effective_density_of_conduction_states_at_300_K_per_cm3": 7.1e+19, "conduction_bottom_at": "zone-boundary point k = (0, 0, 1)", "distance_to_the_next_conduction_band_eV": 0.6, "hole_mass_mₑ": 1.0, "hole_masses_by_direction_mₑ": {"along b": 0.7, "along a": 0.81, "along c": 3.5}, "hole_density_of_states_mass_mₑ": 1.2, "effective_density_of_valence_states_at_300_K_per_cm3": 3.3e+19, "valence_top_at": "zone-boundary point k = (1, 0, 0)", "distance_to_the_next_valence_band_eV": 1.01}, "ground_state": {"method": "r²SCAN", "program": "dft", "energy_above_hull_meV_per_atom": 26, "magnetic_order": "none"}, "run_times": {"this_property": ["r²SCAN single point with band energies, 5 runs (18 atoms, 32 k-points): from 13 s (bands at 46 k-points) to 67 s (bands at 320 k-points) on 16 vCPUs (AMD EPYC), summing to 3.5 min.", "r²SCAN single point with band energies (18 atoms, 32 k-points, bands at 1 k-point): 13 s on 4 vCPUs (AMD EPYC).", "BoltzTraP2, band interpolation and Boltzmann transport (18 atoms, 3 bands, 488 irreducible k-points): 5 s on 4 vCPUs (AMD EPYC).", "Together these used 56 vCPU-minutes."]}}